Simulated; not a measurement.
{"formula": "Pb2GaAlS5", "space_group": "Cmc2_1", "property": "relaxed structure and formation energy", "method": {"name": "r²SCAN", "program": "dft", "known_error": "On compounds other than oxides and halides in our tests, it missed measured formation enthalpies by 0.06 eV per atom and volumes by 1.6% on average. Its competing phases and elements may have used any of our builds. Put on one zero, their energies agreed within 0.13 meV per atom in nine of ten, but about one magnetic run in fifty ended in another state."}, "notes": ["A learned potential took the relaxation's first steps, and DFT finished it. No distortion of lower symmetry was looked for, except any that an order of spins or orbitals brings, so the crystal may be unstable against one.", "The values with spin–orbit coupling rest on a further run, with no atom moved. All the others leave it out. In our tests on four compounds of Pb, formation energies lay 0.12 eV per atom below measured enthalpies on average without the coupling, and 0.03 below with it.", "The hull is built from a list of measured and predicted phases of these elements, in the same method. Most of those were relaxed by a learned potential and then loosely by DFT, which in a few left the potential's cell as it was.", "Without spin–orbit coupling, which lowers free atoms of Tl, Pb, Bi and Po, the cohesive energy is too high.", "A label such as Pb1 counts that element's sites, in the structure's order.", "Our list of phases has no other structure of this formula, so none was compared.", "Without spin–orbit coupling, the gap in r²SCAN of a compound of Pb, Bi or Po can be far wider than the real one, as it is in PbTe and Bi₂Te₃.", "With spin–orbit coupling a gap in r²SCAN is usually too narrow, so it needn't be nearer the real one than the gap without."], "structure": {"cell": {"a": 3.717, "b": 17.232, "c": 12.631}, "sites": [["Pb", "4a", 0, 0.1276, 0], ["Pb", "4a", 0, 0.1329, 0.3513], ["Ga", "4a", 0, 0.4403, 0.114], ["Al", "4a", 0, 0.2039, 0.7081], ["S", "4a", 0, 0.0548, 0.7216], ["S", "4a", 0, 0.294, 0.337], ["S", "4a", 0, 0.3097, 0.0772], ["S", "4a", 0, 0.3422, 0.693], ["S", "4a", 0, 0.4924, 0.4647]], "relaxed_in": "r²SCAN", "before_relaxation": {"source": "a calculated one from the Alexandria database", "space_group": "Cmc2_1", "cell": {"a": 3.74, "b": 17.38, "c": 12.671}, "sites": [["Pb", "4a", 0, 0.1279, 0], ["Pb", "4a", 0, 0.1337, 0.3522], ["Ga", "4a", 0, 0.4394, 0.1135], ["Al", "4a", 0, 0.2037, 0.7077], ["S", "4a", 0, 0.0571, 0.7224], ["S", "4a", 0, 0.2939, 0.337], ["S", "4a", 0, 0.3087, 0.0763], ["S", "4a", 0, 0.3414, 0.6925], ["S", "4a", 0, 0.4928, 0.4641]]}}, "values": {"formation_energy_eV_per_atom": -0.857, "energy_above_hull_meV_per_atom": 50, "cohesive_energy_eV_per_atom": 3.84, "band_gap_eV": 1.36, "gap_is_direct": false, "least_direct_gap_eV": 1.95, "density_g_per_cm3": 5.51, "volume_Å3_per_atom": 22.47, "magnetic_order": "none", "formation_energy_with_spin_orbit_eV_per_atom": -0.805, "band_gap_with_spin_orbit_eV": 0.89, "least_direct_gap_with_spin_orbit_eV": 1.73, "dimensions_of_bonding": 3, "is_polar": true, "nearest_neighbours_Å": {"Ga–S": 2.21, "Al–S": 2.39, "Pb–S": 2.76}, "neighbours": {"Pb1": "7 S at 2.82 to 3.29 Å [1 more S at 3.73 Å]", "Pb2": "5 S (2 at 2.76, 1 at 2.78 and 2 at 3.37 Å) [PbS₃ trigonal pyramid; 3 more S at 3.55 to 3.63 Å]", "Ga": "4 S (1 at 2.21 and 3 at 2.30 Å) [GaS₄ tetrahedron, angles 99 to 119°]", "Al": "6 S at 2.39 to 2.58 Å [AlS₆ octahedron, angles 83 to 98°]", "S1": "2 Ga at 2.30 Å (108° apart) and 1 Al at 2.58 Å", "S2": "2 Al at 2.47 Å (98° apart) and 3 Pb (1 at 2.78 and 2 at 3.09 Å)", "S3": "1 Ga at 2.30 Å, 2 Al at 2.50 Å and 1 Pb at 3.29 Å", "S4": "1 Al at 2.39 Å and 4 Pb (2 at 2.76 and 2 at 3.11 Å)", "S5": "1 Ga at 2.21 Å and 4 Pb (2 at 2.82 and 2 at 3.37 Å)"}, "shortest_distances_of_other_pairs_Å": {"Ga–Al": 3.32, "Pb–Pb": 3.72, "Ga–Ga": 3.72, "Al–Al": 3.72, "Pb–Al": 3.83, "Pb–Ga": 3.99}, "lowest_mixture_of_other_formulas": [{"formula": "PbAl2S4", "space_group": "Fddd", "share_of_atoms": 0.389, "formation_energy_eV_per_atom": -1.135, "structure_is_by_analogy": true}, {"formula": "PbGa2S4", "space_group": "Fddd", "share_of_atoms": 0.389, "formation_energy_eV_per_atom": -0.817, "structure_is_from": "the Materials Project"}, {"formula": "PbS", "space_group": "Fm-3m", "share_of_atoms": 0.222, "formation_energy_eV_per_atom": -0.666, "structure_is_from": "the Materials Project"}], "energy_above_that_mixture_meV_per_atom": 50}, "notes_on_the_results": {"notes": ["Through its 7 S, Pb1 shares faces with 2 Pb, edges with 2 Pb and 3 Al, and corners with 6 Pb, 3 Ga and 2 Al. Through its 5 S, Pb2 shares edges with 4 Pb and 2 Al, and corners with 6 Pb (Pb–S–Pb 113 to 163°) and 2 Ga. Through its 4 S, Ga shares edges with 2 Al, and corners with 5 Pb and 2 Ga (Ga–S–Ga 108°). Through its 6 S, Al shares edges with 5 Pb, 2 Ga and 2 Al, and corners with 2 Pb.", "The formation energy is relative to fcc Pb, α-Ga, fcc Al and orthorhombic S₈.", "No moments survive from a start with parallel spins.", "The band gap is indirect, from the zone-boundary point k = (0, 1, 0) to a point near k = (0.5, 0, 0). The least direct gap lies at the zone-boundary point k = (0, 1, 0). Here k is in the reciprocal axes of the conventional cell."]}, "run_times": {"relaxation_and_ground_state": ["The learned potential PET-MAD, first guess at the structure, which DFT may not use (18 atoms): 17 s on 4 vCPUs (AMD EPYC).", "r²SCAN single point, 2 runs (18 atoms): 10 s (20 k-points) and 40 s (24 k-points, spin-polarised) on 4 vCPUs (Intel Xeon).", "r²SCAN relaxation (18 atoms, 24 k-points, 10 steps): 54 s on 4 vCPUs (Intel Xeon).", "r²SCAN relaxation (18 atoms, 120 k-points, 2 steps): 9 s on 16 vCPUs (AMD EPYC).", "r²SCAN single point with band energies (18 atoms, 24 k-points, bands at 49 k-points): 18 s on 16 vCPUs (Intel Xeon).", "r²SCAN single point with band energies (18 atoms, 24 k-points, bands at 10 k-points): 28 s on 4 vCPUs (Intel Xeon).", "r²SCAN+SOC single point with band energies, 2 runs (18 atoms, 20 k-points): 28 s (bands at 12 k-points) and 41 s (with a search for the band edges over many further k-points) on 16 vCPUs (Intel Xeon).", "Together these used 36 vCPU-minutes."]}}